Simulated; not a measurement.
{"formula": "NiPd3Cu4", "space_group": "Immm", "property": "plasma frequency and Fermi velocity", "method": {"name": "r²SCAN", "program": "The DFT code and BoltzTraP2 26.3.1", "known_error": "In our tests on 28 metals, its plasma frequencies missed the measured ones by 13% in the median and were mostly too high, most of all in the magnets Fe and FeSn, at 1.7 and 2.6 times the measured."}, "notes": ["BoltzTraP2 interpolated the bands from 2452 irreducible k-points. The sums over the Fermi surface are at 300 K, without spin–orbit coupling. The plasma frequency is Drude's, unscreened. All electrons are taken to have one mean free path λ, which isn't calculated. Correlations that make electrons heavier are left out.", "These are the figures of the magnetic order that is given, and can change much with that order.", "The remaining notes are on the crystal's structure and ground state.", "r²SCAN can give a metal moments that are too large, or that the real one lacks, and can choose the wrong order."], "caution": "The crystal's structure or ground state is in some doubt; see the notes after the results.", "values": {"plasma_frequency_eV": 5.5, "rms_fermi_velocity_1e5_m_per_s": 4.77, "resistivity_times_mean_free_path_1e-16_ohm_m2": 9.49, "lowest_plasma_frequency_eV": 4.91, "highest_plasma_frequency_eV": 5.99, "resistivity_times_mean_free_path_along_best_axis_1e-16_ohm_m2": 7.45, "resistivity_times_mean_free_path_along_worst_axis_1e-16_ohm_m2": 13.0, "spin_polarisation_of_current_percent": 22}, "structure": {"cell": {"a": 2.745, "b": 4.283, "c": 17.363}, "sites": [["Ni", "2a", 0, 0, 0], ["Pd", "2c", 0.5, 0.5, 0], ["Pd", "4j", 0.5, 0, 0.3615], ["Cu", "4i", 0, 0, 0.2351], ["Cu", "4j", 0.5, 0, 0.1155]], "relaxed_in": "r²SCAN", "starting_structure": "a calculated one from the Alexandria database"}, "ground_state": {"method": "r²SCAN", "program": "dft", "energy_above_hull_meV_per_atom": 92, "magnetic_order": "ferromagnetic", "kind_of_order_is_decided_in_this_method": false}, "notes_on_the_results": {"notes": ["The plasma frequency is 5.99 eV along a, 5.54 along b and 4.91 along c, with a root mean square of 5.50.", "The resistivity times λ is 7.45 × 10⁻¹⁶ Ω m² along a, 9.55 along b and 13.0 along c, with a harmonic mean of 9.49.", "The mean plasma frequency is 4.29 eV for the majority spin and 3.44 eV for the minority spin, which add in squares. In these sums the two spins have 0.16 and 0.49 states per eV and atom, with root-mean-square velocities of 7.55 and 3.43 × 10⁵ m/s. With one relaxation time, the current's spin polarisation is 22%, in favour of the majority spin.", "The remaining notes are on the crystal's structure and ground state.", "The magnetic order is undecided, since the lowest states are too close to rank with confidence."]}, "run_times": {"this_property": ["r²SCAN single point with band energies, 13 runs (8 atoms, 960 k-points, spin-polarised): from 12 s (bands at 141 k-points) to 58 s (bands at 320 k-points) on 16 vCPUs, summing to 7.5 min.", "BoltzTraP2, band interpolation and Boltzmann transport, 4 runs (8 atoms): from 21 s (20 bands, 346 irreducible k-points) to 49 s (20 bands, 2,452 irreducible k-points) on 4 vCPUs, summing to 2.0 min.", "Together these used 2.1 vCPU-hours."]}}